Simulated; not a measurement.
{"formula": "Ni2CuGa", "space_group": "P4/mmm", "property": "relaxed structure and formation energy", "method": {"name": "r²SCAN", "program": "dft", "known_error": "On alloys and other crystals with few anions or none in our tests, it missed measured formation enthalpies by 0.05 eV per atom and volumes by 1.5% on average. Its competing phases and elements may have used one too. Put on one zero, their energies agreed within 0.13 meV per atom in nine of ten, but about one magnetic run in fifty ended in another state."}, "notes": ["A learned potential took the relaxation's first steps, and DFT finished it. No distortion of lower symmetry was looked for, except any that an order of spins or orbitals brings, so the crystal may be unstable against one.", "The hull is built from a list of measured and predicted phases of these elements, in the same method. Most of those were relaxed by a learned potential and then loosely by DFT, which in a few left the potential's cell as it was.", "In our tests the cohesive energies of 22 transition metals missed by 0.4 eV per atom on average, and a compound carries its elements' errors in proportion.", "The states at the Fermi level are averaged over about 0.1 eV.", "The formation energy is relative to ferromagnetic fcc Ni, fcc Cu and α-Ga."], "values": {"formation_energy_eV_per_atom": -0.256, "energy_above_hull_meV_per_atom": 0, "cohesive_energy_eV_per_atom": 4.27, "band_gap_eV": 0.0, "states_at_fermi_level_per_eV_per_atom": 0.28, "unenhanced_sommerfeld_coefficient_mJ_per_K2_per_mol_of_atoms": 0.65, "density_g_per_cm3": 9.2, "volume_Å3_per_atom": 11.31, "magnetic_order": "none", "dimensions_of_bonding": 3, "is_polar": false, "nearest_neighbours_Å": {"Ni–Cu": 2.49, "Ni–Ga": 2.49}, "neighbours": {"Ni": "4 Cu at 2.49 Å, 4 Ga at 2.49 Å and 4 Ni at 2.60 Å [cuboctahedron]", "Cu": "8 Ni at 2.49 Å and 4 Ga at 2.60 Å [cuboctahedron]", "Ga": "8 Ni at 2.49 Å and 4 Cu at 2.60 Å [cuboctahedron]"}, "shortest_distances_of_other_pairs_Å": {"Cu–Cu": 3.36, "Ga–Ga": 3.36}, "lowest_mixture_of_other_formulas": [{"formula": "Ni2Ga", "space_group": "Pmma", "share_of_atoms": 0.75, "formation_energy_eV_per_atom": -0.333, "structure_is_by_analogy": true}, {"formula": "Cu", "share_of_atoms": 0.25}], "energy_above_that_mixture_meV_per_atom": -7}, "structure": {"cell": {"a": 3.672, "c": 3.355}, "sites": [["Ni", "2e", 0, 0.5, 0.5], ["Cu", "1a", 0, 0, 0], ["Ga", "1c", 0.5, 0.5, 0]], "relaxed_in": "r²SCAN", "before_relaxation": {"source": "a calculated one from the Open Quantum Materials Database", "space_group": "P4/mmm", "cell": {"a": 3.712, "c": 3.406}, "sites": [["Ni", "2e", 0, 0.5, 0.5], ["Cu", "1a", 0, 0, 0], ["Ga", "1c", 0.5, 0.5, 0]]}}, "notes_on_the_results": {"notes": ["Another structure of this formula, one from our own calculations in space group I4/mmm, lies 4 meV per atom below the crystal, which counts as a tie, and has nearly the same volume.", "The relaxed crystal is itself among the listed phases, one built by analogy with a form of Pt₂CuGa.", "No lower state came from starting with parallel spins.", "Its electrons could fill whole bands, but these overlap the next by at least 0.98 eV."]}, "run_times": {"relaxation_and_ground_state": ["The learned potential PET-OMat, first guess at the structure, which DFT may not use (4 atoms): 8 s on 4 vCPUs (Intel Xeon).", "r²SCAN single point, 4 runs (4 atoms): from 6 s (686 k-points, light settings) to 8 s (686 k-points, spin-polarised, light settings) on 4 vCPUs (AMD EPYC), summing to 29 s.", "r²SCAN relaxation (4 atoms, 784 k-points, 5 steps): 12 s on 4 vCPUs (AMD EPYC).", "r²SCAN relaxation (4 atoms, 4,536 k-points, 6 steps): 14 s on 16 vCPUs (AMD EPYC).", "r²SCAN single point with band energies (4 atoms, 972 k-points, bands at 410 k-points): 13 s on 4 vCPUs (AMD EPYC).", "Together these used 7.9 vCPU-minutes."]}}